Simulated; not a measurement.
{"formula": "YAgHfS4", "space_group": "Imma", "property": "elastic stiffness", "method": {"name": "r²SCAN, from the stresses under strains of about 1% with the atoms relaxed, at 0 K", "program": "dft", "known_error": "In our tests of r²SCAN on semiconductors and insulators without moments, the bulk modulus was typically 6% from the measured one (167 crystals), and the shear modulus 4%, mostly too high (57)."}, "notes": ["The constants are the independent ones, in Voigt's notation, with x along a and y in the plane of a and b.", "The first three moduli are a polycrystal's, as Hill's means of Reuss's and Voigt's bounds, and they give the sound speeds and the Debye temperature. The hydrostatic bulk modulus is a single crystal's, in the limit of zero pressure. The minimum conductivity is Cahill's estimate of what vibrations alone would carry in the same solid fully disordered, at high temperature, and isn't the crystal's.", "An elastically stable crystal can still have unstable vibrations.", "The values leave out spin–orbit coupling.", "The remaining notes are on the crystal's structure and ground state.", "r²SCAN puts Cu's and Ag's filled d levels too high, so such a compound's gap is typically 0.6 to 1.1 eV too narrow, and can close."], "structure": {"cell": {"a": 7.56, "b": 7.89, "c": 11.002}, "sites": [["Ag", "4e", 0, 0.25, 0.6291], ["Y", "4a", 0, 0, 0], ["Hf", "4c", 0.25, 0.25, 0.25], ["S", "8h", 0, 0.0276, 0.249], ["S", "8i", 0.2439, 0.25, 0.0198]], "relaxed_in": "r²SCAN", "starting_structure": "a calculated one from the Alexandria database"}, "values": {"bulk_modulus_GPa": 67.6, "shear_modulus_GPa": 25.5, "young_modulus_GPa": 68.0, "poisson_ratio": 0.33, "elastically_stable": true, "elastic_constants_GPa": {"C11": 110, "C12": 40.4, "C13": 50.6, "C22": 103, "C23": 60.7, "C33": 91.0, "C44": 31.9, "C55": 34.8, "C66": 17.1}, "density_g_per_cm3": 5.1, "hydrostatic_bulk_modulus_GPa": 67.6, "bulk_modulus_bounds_GPa": [67.6, 67.6], "shear_modulus_bounds_GPa": [24.1, 27.0], "universal_anisotropy_index": 0.59, "bulk_over_shear_modulus": 2.65, "young_moduli_along_x_y_z_GPa": [81.4, 62.4, 47.7], "linear_compressibilities_along_x_y_z_per_TPa": [5.02, 4.76, 5.02], "longitudinal_sound_speed_km_per_s": 4.47, "transverse_sound_speed_km_per_s": 2.24, "mean_sound_speed_km_per_s": 2.51, "debye_temperature_K": 261, "minimum_lattice_thermal_conductivity_W_per_m_K": 0.61}, "ground_state": {"method": "r²SCAN", "program": "dft", "energy_above_hull_meV_per_atom": 0, "magnetic_order": "none"}, "run_times": {"this_property": ["r²SCAN relaxation in a fixed cell for the elastic constants, 7 runs (14 atoms, 72 k-points): from 10 s (2 steps) to 20 s (4 steps) on 16 vCPUs (AMD EPYC), summing to 1.9 min."]}}